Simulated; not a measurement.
{"formula": "AgInSeS", "space_group": "Cc", "property": "point defect", "of": {"defect": "In on Ag's site"}, "method": {"name": "HSE06 supercell at one k-point, with the atoms held where r²SCAN+rVV10 left them after a search in PBEsol, and corrected for its size", "program": "VASP 6.6.1, with our DFT code for the band gap and the permittivities, and pydefect 0.10.1 for the correction", "known_error": "This sort of defect wasn't checked systematically, but donors' levels deeper than 0.1 eV were 0.3 eV from measured ones on average, and anion vacancies' 0.5 eV."}, "notes": ["Charges from +2 to 0 were calculated, in a supercell of 48 atoms whose images lie 11.1 Å apart. There, at one mean-value k-point, away from Γ, VASP relaxed eleven defect structures with PBEsol, and then, with r²SCAN+rVV10, the best at each charge that the defect held. A relaxation stops, often at its first step in the second functional, once it is predicted to gain under 4 meV more in the first or 8 meV in the second, and that gain is counted. One that runs out of steps may have up to 50 meV left. The size correction (after Kumagai and Oba) uses a static permittivity of 10.2 to 11.0 by axis.", "A shallow level's depth isn't the hybrid's own, since the model takes its mass and permittivity from the study in r²SCAN.", "The remaining notes are on the crystal's structure and ground state.", "r²SCAN+rVV10 puts Cu's and Ag's filled d levels too high, so such a compound's gap is typically 0.6 to 1.1 eV too narrow, and can close."], "caution": "Some of these results are doubtful; see the notes after them.", "values": {"host_band_gap_eV": 1.22, "stable_charges": [2, 1, 0], "further_charges_may_be_stable": true, "transition_levels": [{"charges": "+2/+1", "above_valence_band_eV": 1.16, "below_conduction_band_eV": 0.06, "kind": "shallow donor"}, {"charges": "+1/0", "above_valence_band_eV": 1.21, "below_conduction_band_eV": 0.01, "kind": "shallow donor"}]}, "structure": {"cell": {"a": 8.453, "b": 8.481, "c": 7.111, "beta": 126.01}, "sites": [["Ag", "4a", 0, 0.1519, 0], ["In", "4a", 0.0113, 0.3753, 0.504], ["Se", "4a", 0.1328, 0.1187, 0.746], ["S", "4a", 0.1329, 0.3884, 0.2602]], "relaxed_in": "r²SCAN+rVV10", "starting_structure": "a calculated one from the Open Quantum Materials Database"}, "ground_state": {"method": "r²SCAN+rVV10", "program": "our DFT code", "energy_above_hull_meV_per_atom": 5, "magnetic_order": "none"}, "notes_on_the_results": {"notes": ["VASP then ran HSE06 on four of the defect's structures and on the perfect cell, with the atoms held. Those are the states that were stable in r²SCAN or might become so, and the hybrid hasn't tested any other charge. The valence-band top is the perfect cell's highest level, moved by r²SCAN's step from its k-point to the true top, and the gap of 1.2 eV is HSE06's by our DFT code.", "As the Fermi level rises through the gap, the defect's charge goes from +2 to +1, then 0. (+2/+1) is shallow: no deeper state of its electron was found, and a hydrogen-like model with a calculated band mass of 0.12 free-electron masses binds it by roughly 0.06 eV. (+1/0) is shallow: no deeper state of its electron was found, and a hydrogen-like model with a calculated band mass of 0.12 free-electron masses binds it by roughly 0.015 eV. No negative state was found to be stable in the gap.", "Counting from the valence-band top, the study from r²SCAN+rVV10's energies, in the same gap, has (+2/+1) shallow, about 0.06 eV from the conduction-band bottom by a hydrogen-like model; (+1/0) shallow, about 0.015 eV from the conduction-band bottom by a hydrogen-like model.", "At a charge of +2, it has 2 S at 2.51 Å and 2 Se at 2.62 Å, where Ag had 2 S at 2.50 to 2.54 Å and 2 Se at 2.64 to 2.70 Å.", "No run was made at a negative charge, since the search stops where PBEsol shows no level of the defect's own for more electrons, so such a state isn't ruled out.", "Places off the site weren't searched at a charge of +2, and so small an ion may lie lower at one. Only the nearest neighbours are listed, so longer bonds may be left out."]}, "run_times": {"this_property": ["Our DFT code, r²SCAN single point, 2 runs (8 atoms): 11 s (48 k-points) and 23 s (200 k-points) on 4 vCPUs (AMD EPYC).", "Our DFT code, r²SCAN single point with band energies (8 atoms, 120 k-points, bands at 172 k-points): 20 s on 16 vCPUs (AMD EPYC).", "Our DFT code, r²SCAN single point with band energies, 2 runs (8 atoms): 12 s (100 k-points, bands at 4 k-points) and 19 s (120 k-points, bands at 5 k-points) on 4 vCPUs (AMD EPYC).", "Our DFT code, HSE06 single point with band energies (8 atoms, 75 k-points, bands at 1 k-point): 78 s on 16 vCPUs (AMD EPYC).", "Our DFT code, r²SCAN DFPT Γ-point phonons, permittivity and Born charges with their ground state (8 atoms, 200 k-points, further k-points of its own for the field's response): 2.6 min on 16 vCPUs (AMD EPYC).", "pydefect, finite-size charge corrections, 14 runs: 2 to 3 s each on 4 vCPUs, summing to 31 s.", "Its runs, timed or not, include those on the perfect crystal, and the semilocal search for the defect's structures."]}}